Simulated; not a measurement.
{"formula": "YZn10Ga2", "space_group": "Fmmm", "property": "relaxed structure and formation energy", "method": {"name": "r²SCAN", "program": "dft", "known_error": "On alloys and other crystals with few anions or none in our tests, it missed measured formation enthalpies by 0.05 eV per atom and volumes by 1.5% on average. Its competing phases and elements may have used any of our builds. Put on one zero, their energies agreed within 0.13 meV per atom in nine of ten, but about one magnetic run in fifty ended in another state."}, "notes": ["A learned potential took the relaxation's first steps, and DFT finished it. No distortion of lower symmetry was looked for, except any that an order of spins or orbitals brings, so the crystal may be unstable against one.", "The hull is built from a list of measured and predicted phases of these elements, in the same method. Most of those were relaxed by a learned potential and then loosely by DFT, which in a few left the potential's cell as it was.", "In our tests the cohesive energies of 22 transition metals missed by 0.4 eV per atom on average, and a compound carries its elements' errors in proportion.", "The states at the Fermi level are averaged over about 0.1 eV.", "A label such as Zn1 counts that element's sites, in the structure's order.", "The formation energy is relative to hcp Y (ferromagnetic in r²SCAN, unlike the real metal; the moments lower that metal by about 40 meV per Y atom), hcp Zn and α-Ga.", "Our list of phases has no other structure of this formula, so none was compared."], "values": {"formation_energy_eV_per_atom": -0.163, "energy_above_hull_meV_per_atom": 50, "cohesive_energy_eV_per_atom": 2.05, "band_gap_eV": 0.0, "states_at_fermi_level_per_eV_per_atom": 0.26, "unenhanced_sommerfeld_coefficient_mJ_per_K2_per_mol_of_atoms": 0.61, "density_g_per_cm3": 7.24, "volume_Å3_per_atom": 15.56, "magnetic_order": "none", "dimensions_of_bonding": 3, "is_polar": false, "nearest_neighbours_Å": {"Zn–Zn": 2.51, "Zn–Ga": 2.59, "Y–Zn": 3.11}, "neighbours": {"Y": "16 Zn (4 at 3.11, 8 at 3.26 and 4 at 3.37 Å) and 4 Ga at 3.35 Å", "Zn1": "10 Zn (4 at 2.55, 2 at 2.65 and 4 at 2.68 Å) and 2 Y at 3.37 Å [icosahedron]", "Zn2": "8 Zn at 2.55 to 2.92 Å, 2 Ga at 2.59 Å and 2 Y at 3.26 Å [distorted icosahedron]", "Zn3": "11 Zn at 2.51 to 3.22 Å, 2 Ga at 2.76 Å and 1 Y at 3.11 Å", "Ga": "8 Zn (4 at 2.59 and 4 at 2.76 Å), 2 Ga at 2.65 Å and 2 Y at 3.35 Å [icosahedron]"}, "lowest_mixture_of_other_formulas": [{"formula": "YZn11", "space_group": "I4_1/amd", "share_of_atoms": 0.821, "formation_energy_eV_per_atom": -0.232, "structure_is_by_analogy": true}, {"formula": "Ga", "share_of_atoms": 0.137}, {"formula": "YZn2Ga2", "space_group": "I4/mmm", "share_of_atoms": 0.043, "formation_energy_eV_per_atom": -0.524, "structure_is_by_analogy": true}], "energy_above_that_mixture_meV_per_atom": 50}, "structure": {"cell": {"a": 5.307, "b": 12.287, "c": 12.411}, "sites": [["Y", "4a", 0, 0, 0], ["Zn", "8d", 0.25, 0, 0.25], ["Zn", "16m", 0, 0.1073, 0.3899], ["Zn", "16m", 0, 0.176, 0.1804], ["Ga", "8e", 0.25, 0.25, 0]], "relaxed_in": "r²SCAN", "before_relaxation": {"source": "a calculated one from the Alexandria database", "space_group": "Fmmm", "cell": {"a": 5.606, "b": 12.23, "c": 12.473}, "sites": [["Y", "4a", 0, 0, 0], ["Zn", "8d", 0.25, 0, 0.25], ["Zn", "16m", 0, 0.1074, 0.39], ["Zn", "16m", 0, 0.1759, 0.1786], ["Ga", "8e", 0.25, 0.25, 0]]}}, "notes_on_the_results": {"notes": ["No lower state came from starting with parallel spins."]}, "run_times": {"relaxation_and_ground_state": ["The learned potential PET-MAD, first guess at the structure, which DFT may not use (13 atoms): 10 s on 4 vCPUs (AMD EPYC).", "r²SCAN single point, 4 runs (13 atoms): from 13 s (160 k-points, light settings) to 22 s (160 k-points, spin-polarised, light settings) on 4 vCPUs (AMD EPYC), summing to 68 s.", "r²SCAN single point (13 atoms, 500 k-points): 9 s on 16 vCPUs (AMD EPYC).", "r²SCAN relaxation, 2 runs (13 atoms, 5 steps): 10 s (180 k-points) and 21 s (500 k-points) on 16 vCPUs (AMD EPYC).", "r²SCAN single point with band energies (13 atoms, 256 k-points, bands at 223 k-points): 18 s on 16 vCPUs (AMD EPYC).", "Together these used 21 vCPU-minutes."]}}